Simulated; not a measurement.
{"formula": "MnIrCl6", "space_group": "C2", "property": "magnetic ordering temperature, exchange couplings and magnons", "method": {"name": "r²SCAN linear response, with a classical Monte Carlo", "program": "The DFT code and UppASD 6.0.2"}, "notes": ["The spins are turned slightly, with all the electrons free to relax, and the energy is mapped on E = −Σ J e·e over pairs of unit vectors, so a positive J favours parallel spins.", "The response leaves out the U with which the crystal was relaxed.", "The Curie–Weiss temperature is much rougher than an ordering temperature, and can have the wrong sign where couplings compete.", "A coupling's neighbours are the number of such pairs that an atom of its first site has, on average.", "The values leave out spin–orbit coupling.", "The remaining notes are on the crystal's structure and ground state.", "The magnetic orders were compared without spin–orbit coupling, which is strong on Ir, and can change which is lowest.", "r²SCAN+U+rVV10 can choose the wrong magnetic order, or give one to a crystal that really has none."], "caution": "Some of these results are doubtful; see the notes after them.", "structure": {"cell": {"a": 6.133, "b": 10.605, "c": 5.992, "beta": 110.01}, "sites": [["Mn", "2a", 0, 0, 0], ["Ir", "2a", 0, 0.668, 0], ["Cl", "4c", 0.2304, 0.8251, 0.2413], ["Cl", "4c", 0.2336, 0.6655, 0.7655], ["Cl", "4c", 0.2377, 0.5137, 0.2399]], "relaxed_in": "r²SCAN+U+rVV10 (U = 1.7 eV on Mn)", "starting_structure": "a calculated one from the Open Quantum Materials Database"}, "values": {"curie_temperature_K": 117, "mean_field_temperature_K": 138, "curie_weiss_temperature_K": 138, "model_keeps_the_order": true, "magnon_bandwidth_meV": 26, "spin_wave_stiffness_meV_Å2": 170, "exchange_stiffness_pJ_per_m": 1.5, "mean_spins_with_what_they_induce_μB": {"Mn": 4.0}, "chief_couplings": [{"pair": "Mn–Mn", "distance_Å": 5.99, "neighbours": 2, "J_meV": 0.92}, {"pair": "Mn–Mn", "distance_Å": 6.13, "neighbours": 6, "J_meV": 2.11}, {"pair": "Mn–Mn", "distance_Å": 6.95, "neighbours": 2, "J_meV": 5.27}, {"pair": "Mn–Mn", "distance_Å": 7.8, "neighbours": 4, "J_meV": 0.93}, {"pair": "Mn–Mn", "distance_Å": 9.93, "neighbours": 2, "J_meV": 1.32}, {"pair": "Mn–Mn", "distance_Å": 10.61, "neighbours": 6, "J_meV": 0.26}]}, "ground_state": {"method": "r²SCAN+U+rVV10", "program": "dft", "energy_above_hull_meV_per_atom": 0, "magnetic_order": "ferrimagnetic"}, "notes_on_the_results": {"notes": ["An oxide or a halide without a gap is often a false metal, whose couplings can be far from the real crystal's.", "In this calculation it is a metal. The moment on Ir (0.32 μB) counts as induced, and not as a spin. Induced moments are by Hirshfeld's partitioning.", "All of one atom's couplings add up to: Mn +35.7 meV. The model fades them out between 12 and 24 Å, and each sum is of the faded ones, though the chief couplings are given whole.", "In the model this order is stable against every small turn, so no spiral, canting or other order lies lower.", "The magnons are from linear spin-wave theory without anisotropy. Their stiffness is the geometric mean of three principal values that run from 140 to 220 meV Å². The higher magnons would be broadened by the electrons' spin flips.", "The response is on a k-mesh of 576 points, with a smearing of 0.1 eV.", "A metal's distant couplings converge slowly. In our test on 142 metals of up to 16 atoms, by the force theorem, a k-mesh 1.5 times as fine, with the couplings faded out by 36 Å, changed the mean-field temperature by a median 1%. It changed those stiffnesses and magnon speeds that we would give as values by a median 3%, and one in ten by over 14%, and it reversed the order's stability against small turns in 9 of the metals.", "The remaining notes are on the crystal's structure and ground state.", "The crystal comes out as a metal with its U, which suits insulators: a U favours moments, and an order of charges or orbitals that would open a gap can be missed."]}, "run_times": {"this_property": ["r²SCAN single point (8 atoms, 100 k-points, spin-polarised, light settings): 18 s on 4 vCPUs (AMD EPYC).", "r²SCAN single point with exchange couplings (8 atoms, 576 k-points, spin-polarised): 3.5 min on 16 vCPUs (Intel Xeon).", "UppASD, classical Heisenberg Monte Carlo temperature scan with the model's ground state and spin waves (1 spin and 160 couplings per cell, supercells of some thousands of spins): 2.5 min on 2 vCPUs (AMD EPYC).", "Together these used 63 vCPU-minutes."]}}